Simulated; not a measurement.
{"material": "amorphous La₈₉Mg₁₁ oxide", "family": "amorphous high-κ oxides", "design": {"base": "La", "second": "Mg", "second_percent": 11, "third": null, "third_percent": 0, "fourth": null, "fourth_percent": 0, "nitrogen": 0}, "nominal_atomic_percent": {"La": 36.4, "Mg": 4.5, "O": 59.1}, "method": "The learned potential PET-MAD-S 1.6 cooled 6 melts of about 99 atoms (starting temperature 3600 to 4200 K) at 80 to 93 K/ps, with its pressure corrected to DFT's, to 45% of their starting temperature, and then to 300 K in a few ps. r²SCAN+rVV10 then relaxed each glass's atoms and volume at 0 K. Springs kept the hot anions from pairing. So fast a quench leaves more disorder than a real glass has, and the composition may really crystallise or unmix. VASP then calculated the cells in r²SCAN+rVV10 at one k-point, without spin. A cell counts as relaxed if no force is over 0.15 eV/Å. A learned potential proposes how the ions follow a strain or a field, and directions in which it slides are pinned. That can leave one cell's modulus a fifth too high. The moduli are Voigt's averages, an upper bound. Neighbours are counted within 1.32 times the cation's usual distance to its three nearest anions, and their means are over the cations. The mean bond length averages each kind of bond's median. The formation energy is from the elements' crystals and molecules, whose runs had their own cutoff and k-meshes, with no correction. The electrons' responses are plain r²SCAN's. The spectrum is of independent electrons on a finer mesh, with the empty bands raised by HSE06's shift. Tauc's line is fitted where α is 30,000 to 200,000 per cm, and no gap is given where it ends well below the cells' lowest transitions. The index is at 633 nm, from ε∞ in a finite field, with that spectrum's dispersion.", "check_against_measurements": {"summary": "Against measurements on dense films and bulk glasses of oxides and oxynitrides, this method's mean error, and its root-mean-square error in a change, were: density 1% low and 5% (45 cases); Young's modulus 18% low and 21% (29 cases); index 1% high and 3% (34 cases); dielectric constant κ 3% low and 37% (76 cases); Tauc gap 13% low and 23% (31 cases, and 1 with no value). Over amorphous materials of all sorts, they were 1% high and 2% for 50 bond lengths, and 1% high and 13% for 53 coordination numbers. No formation energy or thermal conductivity was compared.", "properties": {"density": {"bar": "met", "least_change_taken_as_resolved": "12%"}, "Young's modulus": {"bar": "missed, with an error in a change of 21% (23% among films), against a bar of 11% and 64% for predicting no change", "least_change_taken_as_resolved": "26%"}, "refractive index": {"bar": "missed, with an error in a change of 4.1% among films, against a bar of 3.5% and 19% for predicting no change", "least_change_taken_as_resolved": "7%"}, "dielectric constant κ": {"bar": "missed, with an error in a change of 37% (45% among films), against a bar of 15% and 90% for predicting no change", "least_change_taken_as_resolved": "57%"}, "Tauc gap": {"bar": "missed, with an error in a change of 23%, against a bar of 9% and 39% for predicting no change", "least_change_taken_as_resolved": "26%"}, "mean bond length": {"bar": "missed, with an error in a change of 2.7% among films, against a bar of 2% and 22% for predicting no change", "least_change_taken_as_resolved": "4%"}, "mean coordination number": {"bar": "missed, with an error in a change of 13% (15% among films), against a bar of 10% and 69% for predicting no change", "least_change_taken_as_resolved": "17%"}}}, "known_limit": "In the comparison with measurements, five of nine films with much La or Zr had a calculated κ of 1.6 to 1.8 times the measured one, though two of LaLuO₃ had a third too little. So a rise in κ that comes from adding either may not be real.", "density_g_per_cm3": {"mean": 6.071, "standard_error": 0.046, "cells": 6}, "youngs_modulus_gpa": {"mean": 79.735, "standard_error": 0.973, "cells": 6}, "refractive_index": {"mean": 2.072, "standard_error": 0.012, "cells": 4}, "static_dielectric_constant": {"mean": 26.205, "standard_error": 0.692, "cells": 4}, "tauc_gap_ev": {"mean": 4.818, "standard_error": 0.093, "cells": 4}, "mean_coordination": {"mean": 6.119, "standard_error": 0.059, "cells": 6}, "mean_bond_length_angstrom": {"mean": 2.42, "standard_error": 0.004, "cells": 6}, "formation_energy_ev_per_atom": {"mean": -3.554, "standard_error": 0.005, "cells": 6}, "reuss_lower_bound_on_youngs_modulus_gpa": 73.214, "neighbours": {"La": {"O": {"number": 6.338, "median_distance_angstrom": 2.458}}, "Mg": {"O": {"number": 4.37, "median_distance_angstrom": 1.983}}, "O": {"La": {"number": 3.9, "median_distance_angstrom": 2.458}, "Mg": {"number": 0.336, "median_distance_angstrom": 1.983}}}, "spectrum": {"note": "Near and below the gap it includes the defect states that so fast a quench leaves.", "photon_energy_ev": [3.8, 4.3, 4.8, 5.3, 5.8, 6.3, 6.8, 7.3, 7.8], "epsilon_2": [0.0, 0.004, 0.069, 0.325, 1.088, 2.432, 4.379, 5.596, 5.178]}, "notes_on_the_results": {"remarks": ["HSE06's highest filled and lowest empty levels at Γ, which may be a defect's, lie 4.83, 4.40, 4.18, 4.74 eV apart in the cells. It puts the six levels on each side of the gap 1.05 eV further apart, on average, than r²SCAN does.", "Tauc's line is fitted to the cells' mean r²SCAN spectrum of independent electrons, raised by that much, where α is 30,000 to 200,000 cm⁻¹. α first reaches 10,000 cm⁻¹ at 4.95 eV and 100,000 cm⁻¹ at 5.75 eV.", "The cells' own indices are 2.051, 2.052, 2.090, 2.094, and those cells' mean density is 6.059 g/cm³."]}, "run_times": ["melt and quench on the learned potential PET-MAD-S 1.6 (with VASP's single points, to correct its pressure), 6 runs (98 to 100 atoms): 7,832 to 8,561 s each on 4 vCPUs (AMD EPYC).", "r²SCAN+rVV10 relaxation in VASP, 6 runs (98 to 100 atoms): 824 to 1,807 s each on 16 vCPUs (AMD EPYC, Intel Xeon).", "r²SCAN response to a field in VASP, 4 runs (98 to 100 atoms): 1,820 to 6,461 s each on 16 vCPUs (AMD EPYC, Intel Xeon).", "r²SCAN+rVV10 force constants in VASP, 4 runs (98 to 100 atoms): 1,867 to 3,604 s each on 16 vCPUs (AMD EPYC, Intel Xeon).", "r²SCAN+rVV10 elastic constants in VASP, 6 runs (98 to 100 atoms): 1,838 to 5,364 s each on 16 vCPUs (AMD EPYC, Intel Xeon).", "HSE06 levels in VASP, 4 runs (98 to 100 atoms): 475 to 645 s each on 16 vCPUs (AMD EPYC, Intel Xeon).", "r²SCAN optical spectrum in VASP, 4 runs (98 to 100 atoms): 1,437 to 2,935 s each on 16 vCPUs (AMD EPYC)."]}